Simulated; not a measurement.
{"formula": "C14H14Zr", "space_group": "Cc", "property": "band gap", "method": {"name": "HSE06, without phonons or spin–orbit coupling, but for the values that name the coupling", "program": "dft", "known_error": "In our tests on crystals of molecules or rare-gas atoms, HSE06's gap was 2 to 4.6 eV narrower than our G₀W₀'s and 3.8 narrower than one measured band gap, though 0.3 above one edge of absorption."}, "notes": ["HSE06's band edges were sought on its k-mesh, at points where the ground state's bands lie at or near their edges, and where its own levels pointed to a narrower gap. So a place that symmetry doesn't fix is usually taken from those bands, and is only rough.", "Coordinates of k are in the reciprocal axes of the conventional cell."], "structure": {"cell": {"a": 12.1, "b": 9.104, "c": 9.814, "beta": 92.13}, "sites": [["Zr", "4a", 0.0012, 0.226, -0.0021], ["C", "4a", 0.0411, 0.4822, 0.0772], ["C", "4a", 0.0523, 0.3036, 0.2418], ["C", "4a", 0.089, 0.0029, 0.085], ["C", "4a", 0.115, 0.3906, 0.1541], ["C", "4a", 0.133, 0.2991, 0.8319], ["C", "4a", 0.1514, 0.0706, 0.9848], ["C", "4a", 0.1669, 0.1705, 0.9004], ["C", "4a", 0.2954, 0.317, 0.4736], ["C", "4a", 0.3224, 0.2214, 0.3657], ["C", "4a", 0.3464, 0.454, 0.4508], ["C", "4a", 0.3886, 0.3003, 0.2755], ["C", "4a", 0.4041, 0.4438, 0.3279], ["C", "4a", 0.4328, 0.0484, 0.6185], ["C", "4a", 0.4393, 0.1601, 0.719], ["H", "4a", 0.0484, 0.0997, 0.5554], ["H", "4a", 0.0634, 0.4396, 0.5001], ["H", "4a", 0.0854, 0.223, 0.313], ["H", "4a", 0.1095, 0.2878, 0.7246], ["H", "4a", 0.1259, -0.0015, 0.1878], ["H", "4a", 0.1801, 0.3987, 0.8529], ["H", "4a", 0.2039, 0.3873, 0.1481], ["H", "4a", 0.2466, 0.2887, 0.5599], ["H", "4a", 0.297, 0.1081, 0.3544], ["H", "4a", 0.3424, 0.4504, 0.0155], ["H", "4a", 0.3575, -0.0019, 0.5781], ["H", "4a", 0.3701, 0.2078, 0.7698], ["H", "4a", 0.4222, 0.2563, 0.1836], ["H", "4a", 0.4514, 0.4703, 0.7816]], "relaxed_in": "r²SCAN+rVV10", "starting_structure": "a measured one from the Crystallography Open Database"}, "values": {"band_gap_eV": 4.31, "gap_type": "direct", "valence_top_at": "near k = (0, 0.2, 0)", "conduction_bottom_at": "near k = (0, 0.2, 0)", "least_direct_gap_eV": 4.31, "band_gap_with_spin_orbit_eV": 4.3}, "ground_state": {"method": "r²SCAN+rVV10", "program": "dft", "energy_above_hull_meV_per_atom": 211, "band_gap_eV": 3.6, "magnetic_order": "none"}, "notes_on_the_results": {"notes": ["The valence bands are as high at Γ, to within 0.01 eV.", "The gap with spin–orbit coupling is HSE06's, less the 0.01 eV that the coupling takes from the gap in r²SCAN on this structure."]}, "run_times": {"this_property": ["HSE06 single point with band energies (58 atoms, 12 k-points, bands at 5 k-points): 49 s on 16 vCPUs (AMD EPYC).", "r²SCAN single point, 2 runs (58 atoms): 10 s (18 k-points) and 25 s (72 k-points) on 16 vCPUs (AMD EPYC).", "r²SCAN single point with band energies, 2 runs (58 atoms, 18 k-points): 13 s (bands at 6 k-points) and 28 s (bands at 54 k-points) on 16 vCPUs (AMD EPYC).", "r²SCAN+SOC single point with band energies (58 atoms, 18 k-points, with a search for the band edges over many further k-points): 79 s on 16 vCPUs (AMD EPYC).", "Together these used 54 vCPU-minutes.", "Of these, the runs added for a study of the band edges with spin–orbit coupling (methods run: r²SCAN, r²SCAN+SOC) used 41 vCPU-minutes.", "A calculation may also rest on runs that weren't added for it."]}}